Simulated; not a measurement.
{"material": "amorphous Al₅₀Sr₃₈La₁₂ oxide", "family": "amorphous high-κ oxides", "design": {"base": "Al", "second": "La", "second_percent": 12, "third": "Sr", "third_percent": 38, "fourth": null, "fourth_percent": 0, "nitrogen": 0}, "nominal_atomic_percent": {"Al": 21.65, "La": 5.19, "O": 56.71, "Sr": 16.45}, "method": "One cell of this glass, which learned potentials quenched from the melt and DFT then relaxed. One cell's values scatter about the glass's. Springs kept the hot anions from pairing. So fast a quench leaves more disorder than a real glass has, and the composition may really crystallise or unmix. VASP then calculated the cells in r²SCAN+rVV10 at one k-point, without spin. A cell counts as relaxed if no force is over 0.15 eV/Å. A learned potential proposes how the ions follow a strain or a field, and directions in which it slides are pinned. That can leave one cell's modulus a fifth too high. The moduli are Voigt's averages, an upper bound. Neighbours are counted within 1.32 times the cation's usual distance to its three nearest anions, and their means are over the cations. The mean bond length averages each kind of bond's median. The formation energy is from the elements' crystals and molecules, whose runs had their own cutoff and k-meshes, with no correction. The electrons' responses are plain r²SCAN's. The spectrum is of independent electrons on a finer mesh, with the empty bands raised by HSE06's shift. Tauc's line is fitted where α is 30,000 to 200,000 per cm, and no gap is given where it ends well below the cells' lowest transitions. The index is at 633 nm, from ε∞ in a finite field, with that spectrum's dispersion.", "check_against_measurements": {"summary": "Against measurements on dense films and bulk glasses of oxides and oxynitrides, this method's mean error, and its root-mean-square error in a change, were: density 1% low and 5% (45 cases); Young's modulus 18% low and 21% (29 cases); index 1% high and 3% (34 cases); dielectric constant κ 3% low and 37% (76 cases); Tauc gap 13% low and 23% (31 cases, and 1 with no value). Over amorphous materials of all sorts, they were 1% high and 2% for 50 bond lengths, and 1% high and 13% for 53 coordination numbers. No formation energy or thermal conductivity was compared.", "properties": {"density": {"bar": "met", "least_change_taken_as_resolved": "12%"}, "Young's modulus": {"bar": "missed, with an error in a change of 21% (23% among films), against a bar of 11% and 64% for predicting no change", "least_change_taken_as_resolved": "26%"}, "refractive index": {"bar": "missed, with an error in a change of 4.1% among films, against a bar of 3.5% and 19% for predicting no change", "least_change_taken_as_resolved": "7%"}, "dielectric constant κ": {"bar": "missed, with an error in a change of 37% (45% among films), against a bar of 15% and 90% for predicting no change", "least_change_taken_as_resolved": "57%"}, "Tauc gap": {"bar": "missed, with an error in a change of 23%, against a bar of 9% and 39% for predicting no change", "least_change_taken_as_resolved": "26%"}, "mean bond length": {"bar": "missed, with an error in a change of 2.7% among films, against a bar of 2% and 22% for predicting no change", "least_change_taken_as_resolved": "4%"}, "mean coordination number": {"bar": "missed, with an error in a change of 13% (15% among films), against a bar of 10% and 69% for predicting no change", "least_change_taken_as_resolved": "17%"}}}, "atoms_in_the_cell": {"Al": 21, "La": 5, "O": 55, "Sr": 16}, "density_g_per_cm3": 4.02, "youngs_modulus_gpa": 80.788, "mean_coordination": 5.452, "mean_bond_length_angstrom": 2.291, "formation_energy_ev_per_atom": -3.279, "static_dielectric_constant": 11.923, "refractive_index": 1.743, "tauc_gap_ev": 5.313, "bulk_modulus_gpa": 66.208, "shear_modulus_gpa": 31.153, "electronic_dielectric_constant": 2.971, "hse06_gap_between_levels_at_gamma_ev": 4.67, "failures": [], "structure_from_the_learned_potential": {"cubic_cell_side_angstrom": 11.365, "positions_angstrom": {"Al": [[3.915, 10.808, 5.475], [6.349, 10.562, 10.305], [2.289, 5.936, 9.469], [7.424, 4.545, 10.2], [7.858, 7.912, 5.439], [2.101, 9.652, 3.265], [7.557, 2.839, 7.598], [6.061, 3.22, 1.354], [2.234, 6.378, 4.019], [11.085, 5.29, 3.1], [4.268, 2.512, 6.456], [2.204, 2.791, 9.103], [9.027, 0.362, 8.53], [9.424, 9.834, 6.002], [4.205, 10.104, 9.004], [8.035, 5.616, 7.578], [0.026, 2.243, 1.967], [10.873, 0.01, 3.591], [4.406, 4.381, 3.541], [7.475, 8.439, 0.583], [1.037, 8.796, 9.194]], "La": [[1.848, 8.073, 0.689], [8.635, 2.022, 0.395], [7.551, 5.926, 2.288], [2.07, 4.125, 0.816], [7.329, 10.571, 3.309]], "O": [[7.594, 3.417, 2.192], [2.778, 4.972, 3.078], [4.542, 3.189, 2.22], [7.482, 11.026, 9.037], [0.6, 5.999, 4.521], [4.151, 3.691, 5.164], [3.574, 6.317, 8.371], [2.931, 2.412, 10.694], [7.103, 10.187, 0.477], [3.432, 3.003, 7.895], [5.891, 2.441, 7.162], [3.551, 1.131, 5.673], [5.261, 10.328, 4.483], [8.113, 4.16, 6.617], [7.43, 0.988, 4.38], [2.909, 6.152, 11.148], [3.464, 6.75, 5.191], [3.086, 9.937, 1.83], [7.198, 6.854, 6.629], [6.753, 5.399, 8.803], [8.906, 7.989, 1.485], [0.204, 1.025, 4.808], [1.72, 1.786, 2.022], [0.97, 1.648, 8.683], [9.436, 5.634, 3.525], [2.714, 9.347, 9.479], [2.491, 9.972, 4.947], [9.642, 8.068, 5.746], [9.622, 10.384, 4.35], [10.13, 1.043, 2.304], [9.538, 6.032, 8.32], [6.246, 1.688, 0.51], [11.278, 3.559, 3.103], [1.462, 4.37, 9.472], [8.934, 4.534, 11.055], [8.622, 1.519, 7.271], [9.786, 0.993, 9.962], [0.471, 10.1, 2.856], [2.135, 7.862, 3.061], [4.773, 0.04, 10.075], [6.041, 7.63, 1.247], [11.187, 2.761, 0.316], [5.659, 5.558, 3.608], [7.641, 2.964, 9.37], [0.294, 9.318, 10.696], [0.816, 8.963, 7.477], [6.077, 4.433, 0.002], [7.783, 7.542, 10.479], [7.337, 8.035, 3.828], [0.925, 7.043, 9.409], [9.884, 10.528, 7.527], [5.62, 9.111, 9.432], [4.203, 10.371, 7.231], [7.673, 9.563, 6.104], [0.322, 6.099, 1.598]], "Sr": [[10.352, 8.116, 3.304], [11.25, 6.731, 6.868], [5.061, 5.492, 6.582], [10.043, 6.725, 10.9], [1.917, 2.618, 4.327], [3.02, 8.228, 6.918], [10.485, 3.403, 9.312], [5.197, 2.408, 9.686], [7.907, 8.594, 8.459], [8.817, 2.942, 4.345], [0.617, 0.444, 10.809], [4.893, 7.975, 3.353], [0.929, 0.023, 6.848], [3.869, 0.807, 1.147], [6.544, 0.177, 6.499], [5.28, 6.802, 10.376]]}}, "structure_relaxed_by_dft": {"cubic_cell_side_angstrom": 11.353, "positions_angstrom": {"Al": [[3.909, 10.793, 5.47], [6.336, 10.583, 10.311], [2.281, 5.938, 9.471], [7.428, 4.562, 10.194], [7.841, 7.895, 5.43], [2.093, 9.637, 3.264], [7.558, 2.842, 7.586], [6.052, 3.202, 1.355], [2.233, 6.363, 4.025], [11.081, 5.276, 3.099], [4.269, 2.512, 6.456], [2.206, 2.804, 9.095], [9.012, 0.372, 8.526], [9.407, 9.812, 6.008], [4.202, 10.108, 8.994], [8.017, 5.614, 7.565], [0.037, 2.227, 1.971], [10.854, 11.351, 3.59], [4.412, 4.364, 3.533], [7.472, 8.428, 0.575], [1.034, 8.797, 9.176]], "La": [[1.83, 8.076, 0.694], [8.651, 2.047, 0.403], [7.559, 5.908, 2.258], [2.072, 4.117, 0.825], [7.308, 10.557, 3.274]], "O": [[7.581, 3.411, 2.199], [2.778, 4.955, 3.084], [4.526, 3.169, 2.211], [7.46, 11.039, 9.031], [0.597, 5.99, 4.525], [4.167, 3.675, 5.151], [3.563, 6.33, 8.372], [2.942, 2.43, 10.682], [7.101, 10.176, 0.483], [3.436, 3.032, 7.888], [5.889, 2.439, 7.167], [3.547, 1.125, 5.691], [5.246, 10.317, 4.461], [8.095, 4.164, 6.594], [7.417, 0.988, 4.348], [2.907, 6.145, 11.144], [3.464, 6.722, 5.198], [3.06, 9.917, 1.809], [7.172, 6.853, 6.631], [6.733, 5.389, 8.792], [8.91, 7.974, 1.462], [0.214, 1.024, 4.788], [1.729, 1.767, 2.009], [0.971, 1.657, 8.672], [9.43, 5.616, 3.516], [2.707, 9.35, 9.45], [2.479, 9.965, 4.946], [9.622, 8.044, 5.754], [9.614, 10.364, 4.358], [10.123, 1.031, 2.294], [9.527, 5.986, 8.327], [6.257, 1.671, 0.507], [11.291, 3.549, 3.1], [1.452, 4.376, 9.467], [8.922, 4.559, 11.079], [8.621, 1.524, 7.256], [9.776, 1.005, 9.954], [0.458, 10.069, 2.857], [2.145, 7.851, 3.075], [4.758, 0.06, 10.066], [6.037, 7.624, 1.239], [11.176, 2.764, 0.324], [5.663, 5.542, 3.562], [7.666, 2.986, 9.357], [0.291, 9.319, 10.678], [0.804, 8.949, 7.457], [6.081, 4.421, 0.008], [7.77, 7.516, 10.464], [7.35, 8.022, 3.808], [0.922, 7.046, 9.409], [9.86, 10.511, 7.535], [5.609, 9.117, 9.449], [4.219, 10.351, 7.218], [7.654, 9.544, 6.099], [0.335, 6.093, 1.604]], "Sr": [[10.323, 8.092, 3.31], [11.235, 6.714, 6.869], [5.035, 5.472, 6.614], [10.042, 6.734, 10.875], [1.942, 2.596, 4.308], [3.019, 8.224, 6.912], [10.476, 3.422, 9.301], [5.206, 2.426, 9.675], [7.846, 8.599, 8.451], [8.799, 2.945, 4.347], [0.607, 0.445, 10.802], [4.896, 7.939, 3.346], [0.922, 0.022, 6.838], [3.88, 0.79, 1.139], [6.544, 0.184, 6.466], [5.264, 6.799, 10.367]]}}, "run_times": ["melt and quench on the learned potential PET-MAD-S 1.6 (with VASP's single points, to correct its pressure), 6 runs (97 atoms): 6,741 to 10,267 s each on 4 vCPUs (AMD EPYC).", "r²SCAN+rVV10 relaxation in VASP, 6 runs (97 atoms): 489 to 3,154 s each on 16 vCPUs (AMD EPYC).", "r²SCAN response to a field in VASP, 4 runs (97 atoms): 1,313 to 2,641 s each on 16 vCPUs (AMD EPYC, Intel Xeon).", "r²SCAN+rVV10 force constants in VASP, 4 runs (97 atoms): 547 to 868 s each on 16 vCPUs (AMD EPYC, Intel Xeon).", "r²SCAN+rVV10 elastic constants in VASP, 6 runs (97 atoms): 783 to 1,499 s each on 16 vCPUs (AMD EPYC, Intel Xeon).", "HSE06 levels in VASP, 4 runs (97 atoms): 207 to 307 s each on 16 vCPUs (AMD EPYC, Intel Xeon).", "r²SCAN optical spectrum in VASP, 4 runs (97 atoms): 556 to 1,161 s each on 16 vCPUs (AMD EPYC, Intel Xeon)."]}